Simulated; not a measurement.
{"material": "amorphous Si₉₂Mg₈ oxide", "nominal_atomic_percent": {"Mg": 2.74, "O": 65.75, "Si": 31.51}, "how_its_cells_were_made": "The learned potential PET-MAD-S 1.6 cooled 6 melts of about 100 atoms (starting temperature 4200 to 4500 K) at 92 to 99 K/ps, with its pressure corrected to DFT's, to 45% of their starting temperature, and then to 300 K in a few ps. VASP, in r²SCAN+rVV10 without spin, then relaxed each glass's atoms and volume at 0 K. Springs kept the hot anions from pairing. So fast a quench leaves more disorder than a real glass has, and the composition may really crystallise or unmix.", "cell": "Number 5 of 6. One cell's values scatter about the glass's.", "atoms_in_the_cell": {"Mg": 3, "O": 65, "Si": 31}, "structure": {"method": "A learned potential's quench, last relaxed in r²SCAN+rVV10 by our DFT code.", "cubic_cell_side_angstrom": 11.16, "positions_angstrom": {"Mg": [[4.71, 8.67, 3.08], [4.09, 5.93, 3.04], [0.38, 4.79, 7.28]], "O": [[3.1, 7.69, 2.54], [9.51, 6.2, 0.92], [7.24, 8.77, 4.19], [4.25, 10.12, 10.26], [0.08, 4.27, 1.47], [1.34, 9.12, 1.07], [0.04, 0.19, 1.02], [6.49, 10.49, 0.28], [7.51, 0.16, 4.78], [2.58, 3.15, 5.66], [7.01, 6.13, 0.23], [5.0, 1.4, 9.68], [4.14, 1.34, 7.14], [1.98, 10.34, 7.98], [4.52, 5.66, 0.98], [4.93, 7.76, 5.12], [2.42, 6.97, 0.07], [8.73, 9.85, 7.91], [8.07, 10.53, 2.33], [3.5, 3.65, 8.02], [10.21, 2.25, 10.79], [4.41, 6.11, 7.15], [2.75, 8.19, 6.67], [2.2, 4.53, 3.01], [9.71, 9.05, 5.59], [5.9, 2.25, 4.9], [10.89, 3.94, 8.78], [3.91, 0.89, 0.93], [3.92, 5.57, 9.62], [11.02, 9.69, 3.21], [6.26, 2.77, 7.82], [2.44, 0.84, 9.98], [0.29, 7.42, 4.67], [10.09, 5.55, 3.42], [8.72, 2.46, 8.65], [2.45, 4.32, 0.35], [5.82, 3.09, 2.41], [7.51, 1.62, 1.02], [5.34, 8.1, 0.28], [1.78, 2.24, 1.77], [9.93, 5.63, 6.03], [6.53, 9.07, 9.26], [7.35, 6.59, 5.65], [1.92, 5.74, 7.74], [2.1, 11.01, 2.66], [5.77, 7.0, 2.61], [0.01, 0.26, 9.42], [0.68, 6.8, 1.99], [8.93, 7.32, 7.6], [3.01, 6.09, 4.92], [3.77, 1.74, 3.42], [4.26, 4.22, 4.17], [1.07, 9.77, 5.52], [7.96, 4.72, 7.41], [0.89, 4.82, 5.17], [8.12, 2.37, 3.49], [6.57, 8.92, 6.72], [0.09, 8.59, 7.63], [9.0, 11.02, 10.96], [5.52, 10.38, 3.16], [8.23, 2.4, 6.1], [1.59, 1.74, 7.66], [8.06, 4.16, 1.61], [6.44, 0.14, 7.83], [8.75, 4.44, 10.27]], "Si": [[7.39, 2.8, 2.11], [9.73, 3.3, 9.62], [2.53, 4.48, 4.67], [2.95, 2.46, 7.09], [7.46, 1.77, 4.84], [10.42, 0.64, 10.83], [1.62, 3.81, 1.65], [1.5, 9.18, 6.98], [11.07, 9.01, 4.68], [9.68, 8.73, 7.21], [7.09, 9.83, 7.94], [1.46, 0.51, 8.74], [8.47, 6.06, 6.69], [1.93, 7.67, 1.44], [3.71, 7.05, 6.04], [3.37, 5.27, 8.13], [7.79, 0.04, 0.88], [0.78, 10.31, 2.0], [7.8, 3.1, 7.5], [3.92, 0.53, 10.52], [6.56, 7.99, 5.42], [7.04, 10.29, 3.59], [5.67, 9.42, 10.58], [3.28, 5.62, 11.07], [8.32, 5.21, 0.42], [5.45, 1.4, 8.12], [10.91, 5.9, 4.74], [5.78, 6.74, 1.04], [10.67, 5.72, 1.91], [2.93, 1.16, 2.18], [4.93, 2.81, 3.74]]}}, "density": {"method": "The volume that VASP's r²SCAN+rVV10 gave after the learned potential's quench.", "known_error": "It was 4% from the measured density (root mean square) in 45 oxide glasses and dense films.", "g_per_cm3": 2.37}, "thermal_conductivity": {"method": "Calculated by the harmonic theory of Allen and Feldman, in r²SCAN+rVV10 without spin, by our plane-wave PAW DFT code. That relaxed the cell's atoms again at its volume, to 0.003 eV/Å, and found its force constants by perturbation theory, at 500 eV and Γ. They were interpolated to 4×4×4 wavevectors, with the long-ranged forces of the Born charges. A mode's diffusivity sums its couplings to the others by the heat flux, and we gave that sum's delta function a Gaussian's standard deviation of 1.5 meV, which is four spacings of the lower half of the modes. The modes have Bose–Einstein statistics, and the structure is frozen at every temperature. Anharmonicity, the long free paths of sound waves, any electrons' heat and a film's interfaces are left out.", "known_error": "It usually reads low, and it failed its check on films. For about 55 bulk oxide glasses at room temperature, it gave a median 0.8 of the measured value, and 0.65 to 1.1 for eight in ten. About a quarter of those were measured as diffusivities, which we multiplied by our own heat capacities. For 19 oxide and nitride films the median was 0.8 too, but that range was 0.5 to 1.6, and it predicted the changes between one laboratory's films no better than assuming none. In–Zn and In–Ga–Zn oxides read 0.45 to 0.75, and no oxide of Hf or Zr could be checked. Other temperatures are nearly unchecked, and the cold values can be much lower still, as Si₃N₄'s was at 100 K.", "at_300_k_w_per_m_k": 0.951, "along_x_y_and_z_at_300_k_w_per_m_k": [0.906, 1.02, 0.93], "by_temperature_w_per_m_k": {"100 K": 0.451, "150 K": 0.64, "200 K": 0.776, "250 K": 0.876, "300 K": 0.951, "400 K": 1.06, "500 K": 1.12, "600 K": 1.16}}, "dielectric_response": {"method": "Perturbation theory in r²SCAN+rVV10 by our DFT code, on a shifted 2×2×2 mesh, with the ions' part from the harmonic modes at Γ. One soft mode can dominate that part in a cell.", "known_error": "These weren't themselves checked against measurements. In 356 oxide cells both constants were a median 2% above those of a method in VASP, whose static constant erred by about 25% against measured oxides. That one was 1.6 to 1.8 times too high for five of nine films with much La or Zr, and only 0.4 to 0.6 of the four highest measured constants, those of Nb₂O₅, SrTa₂O₆, LaLuO₃ and a bismuth borate.", "electronic_dielectric_constant": 2.24, "static_dielectric_constant": 4.4, "mean_born_charges_e": {"Mg": 1.95, "O": -1.62, "Si": 3.22}}, "run_times": ["r²SCAN+rVV10 relaxation, perturbation theory with a field and Allen–Feldman sums in our DFT code (99 atoms): 389 s on 16 vCPUs (AMD EPYC)."]}